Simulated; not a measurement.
{"material": "amorphous SiO₂/largely crystalline HfO₂ with an oxide layer of Nd, at 3.6×10¹⁴ cations/cm²", "family": "thinner and thicker dipole layers between amorphous silica and largely crystalline hafnia", "design": {"dopant": "Nd", "codopant": null, "share": 50, "cations": 4}, "added_cations_1e14_per_cm2": {"Nd": 3.63}, "method": "Learned potentials made this structure. NEP89 quenched the two films, and PET-MAD relaxed them, and then, with every mass set to 25 u, melted the middle of the stack at 5000 K, held it at 3200 K for 4.5 ps, cooled it to 1400 K in 9 ps and then to 100 K, and relaxed it. r²SCAN in our DFT code at 500 eV (PAW, Γ point, dipole correction) then relaxed it for up to 12 steps, towards 0.12 eV/Å. Atoms tagged 0 stayed where the potentials put them, and those tagged 2 moved as one body. The undoped stacks' and crystalline oxides' values were calculated beforehand in our DFT code, with the same PAW files. A threshold shift is the vacuum step of a blank, which is the same stack with a layer of HfO₂, less this stack's. The learned potential is poor for open 4f shells, so it melted La in place of Nd, and only the DFT relaxation tells the two apart. There Nd is trivalent, with its 4f electrons held in the core, so their levels are left out of the gap. The blank's layer has as many cations as this one. What HSE06 adds to the blank is taken from a blank with eight. No cell was tested for whether bonds still join the silica to the hafnia.", "check_against_measurements": "At this dose the method failed its check. With La, Al and Y, mean shifts from the blank were 0.165 V off, where predicting no shift gives 0.166, though the three came out in the measured order. From the stack with no layer, which wasn't the check's zero, they were 0.05 V off. The measured values were interpolated or scaled from other doses, and the other elements and quantities are unchecked at this one. No measured shift was compared for Nd.", "limits": "There is no silicon channel, gate metal or fixed charge, and the layer was put at the interface by hand. The potentials have no explicit long-range electrostatics. PET-MAD's energies favour large dipoles more than r²SCAN's do, so it probably exaggerates differences between layers. The slab's free faces can set its gap. The melt's height is fixed by an assumed volume for each oxide, which the added thickness mostly repeats.", "note": "This is one small glass. Its step scatters from glass to glass by 0.6 to 1.2 V, depending on the layer, so only the mean of many is a prediction. A state's shares are as our DFT code divides it among the atoms, and another division would give other shares.", "caution": "Some of these results are doubtful; see the notes after them.", "zero_of_the_shifts": "The blank only adds HfO₂ to HfO₂, which should shift nothing, yet its vacuum step lies 0.21 ± 0.05 V from that of the stack with no layer, for an unknown cause. So the zero of these shifts is unsure by about that much, and those from the blank were mostly more negative than the measured ones.", "threshold_shift_of_all_cells_V": {"mean": -0.3, "standard_error": 0.073, "cells": 127, "mean_from_the_stack_with_no_layer": -0.086}, "r2SCAN": {"vacuum_step_hafnia_less_silica_eV": -1.539, "slab_gap_eV": 3.558, "highest_filled_state_shares": {"O": 0.95, "Si": 0.04, "Hf": 0.0, "Nd": 0.0}, "lowest_empty_state_shares": {"O": 0.44, "Si": 0.0, "Hf": 0.53, "Nd": 0.03}, "threshold_shift_V": -0.355, "largest_force_left_eV_per_angstrom": 0.101, "dopants": {"Nd": {"effective_coordination_number": 5.31, "oxygen_bond_angstrom": 2.371, "share_of_its_oxygens_on_Si": 0.56, "share_of_its_oxygens_on_Hf": 0.5}}, "Si_O_Si_bridges": 43, "oxygens_on_one_Si": 10, "O_O_bonds": 0}, "structure_from_the_learned_potentials": {"cell_angstrom": [10.5, 10.5, 28.0], "elements": "O O O Si O Si O Si O O O Si Si O Si O Si O O Si O O O Si Si O O O Si Si O Si O Si O Si O Si O Si O O Si O Si O O O O Si O O O O O O O O O O Si O Si O Si O O O O O Si O O O O O Hf O Hf Hf Hf Hf O O O O Hf O O Hf O O Hf O O Hf O O Hf O O O Hf O O O O Hf O Hf Hf O O O Hf O Hf O Hf O Hf O O Hf O O O O O O O O O O Hf Hf O Hf O Hf O O Hf O O Nd O O O O Nd Nd O Nd", "tags": "0001011001011100000101101101110001101010100110110100101011000011010100011111211122112121222222122211211121212212221112121112222121121121221221121111111111", "positions_angstrom": [[5.747, 2.725, 7.637], [1.735, 3.892, 5.668], [0.318, 4.396, 7.815], [6.098, 3.254, 9.181], [6.294, 5.914, 7.497], [1.75, 2.927, 11.223], [1.346, 3.68, 9.881], [0.259, 4.372, 6.187], [9.318, 0.576, 5.407], [4.026, 4.979, 12.604], [5.131, 6.697, 5.401], [0.431, 8.008, 12.137], [0.504, 4.972, 9.298], [8.691, 0.59, 12.312], [8.843, 1.992, 6.067], [10.344, 5.91, 5.784], [7.461, 5.685, 8.599], [9.013, 8.357, 6.046], [1.593, 8.544, 7.771], [6.558, 7.924, 10.654], [6.5, 4.325, 5.446], [5.666, 8.909, 9.708], [1.513, 8.712, 13.157], [5.953, 2.95, 6.048], [1.597, 7.906, 9.303], [6.624, 5.238, 12.563], [3.918, 0.04, 8.633], [9.7, 5.314, 10.103], [2.646, 4.687, 13.401], [4.279, 8.974, 8.917], [9.634, 3.344, 5.577], [9.035, 6.769, 6.248], [1.346, 0.962, 8.439], [9.572, 1.614, 11.358], [3.229, 2.28, 11.098], [6.416, 5.857, 5.868], [0.662, 8.453, 10.554], [2.049, 9.017, 6.288], [5.776, 1.884, 10.017], [10.226, 0.905, 8.47], [7.085, 6.602, 9.895], [4.352, 7.884, 7.74], [3.193, 3.701, 6.396], [1.485, 6.315, 9.188], [5.419, 4.421, 11.921], [0.735, 9.336, 5.431], [3.086, 8.387, 9.905], [5.688, 7.657, 11.983], [9.304, 1.963, 7.636], [4.799, 1.788, 11.348], [8.743, 6.346, 7.821], [9.842, 10.011, 7.743], [2.428, 3.535, 14.587], [4.4, 3.028, 5.483], [0.254, 6.487, 12.389], [3.531, 5.275, 6.877], [5.337, 4.332, 10.247], [0.673, 1.807, 11.765], [7.236, 1.981, 5.732], [2.794, 10.474, 6.396], [9.833, 9.723, 6.143], [7.792, 6.409, 5.293], [8.27, 9.534, 12.449], [5.457, 2.848, 12.409], [3.943, 6.858, 6.504], [9.655, 0.848, 9.951], [7.516, 4.09, 8.916], [2.389, 6.01, 14.301], [2.828, 7.73, 5.69], [3.059, 2.506, 7.519], [2.815, 0.906, 7.748], [4.766, 0.337, 11.972], [2.252, 8.098, 19.049], [1.585, 4.124, 12.327], [0.996, 7.934, 16.424], [7.836, 2.935, 16.6], [0.559, 5.644, 22.276], [1.331, 5.496, 18.138], [0.3, 9.388, 14.863], [0.567, 7.298, 18.373], [2.31, 8.309, 21.172], [7.558, 5.645, 22.276], [3.48, 6.801, 16.84], [5.861, 2.838, 18.972], [7.559, 6.897, 20.693], [9.652, 8.781, 12.94], [9.308, 8.308, 21.175], [4.397, 8.374, 14.528], [7.556, 4.173, 20.889], [5.805, 3.057, 21.178], [0.557, 9.423, 20.889], [9.306, 4.497, 22.704], [7.559, 0.392, 22.282], [7.556, 1.646, 20.701], [8.261, 5.825, 14.694], [0.558, 0.392, 22.283], [5.812, 9.745, 22.704], [2.308, 4.495, 22.706], [0.746, 2.41, 15.107], [10.273, 0.761, 14.48], [7.561, 9.426, 20.885], [6.899, 0.494, 16.91], [8.876, 4.534, 15.98], [4.16, 9.241, 17.467], [5.803, 1.689, 22.655], [7.081, 7.527, 16.864], [2.306, 6.937, 22.644], [0.602, 3.456, 18.299], [5.808, 6.94, 22.646], [4.057, 5.645, 22.274], [3.118, 8.696, 15.982], [4.054, 4.172, 20.886], [9.306, 9.744, 22.707], [9.309, 1.687, 22.655], [2.309, 5.289, 16.173], [8.835, 5.46, 17.781], [7.913, 9.377, 17.522], [2.305, 1.685, 22.657], [7.346, 6.525, 18.568], [5.805, 4.499, 22.701], [4.227, 7.586, 18.568], [5.404, 5.698, 18.587], [9.066, 9.493, 15.942], [2.306, 3.054, 21.181], [0.558, 6.896, 20.691], [4.058, 6.897, 20.691], [2.31, 9.743, 22.702], [8.757, 2.941, 11.444], [9.31, 6.938, 22.648], [9.148, 7.966, 18.833], [2.432, 3.213, 19.073], [0.558, 1.645, 20.699], [2.015, 10.231, 15.354], [0.432, 4.318, 16.239], [9.306, 3.057, 21.18], [4.308, 3.961, 18.602], [4.055, 1.646, 20.699], [5.811, 8.309, 21.172], [0.708, 1.982, 17.001], [4.06, 0.392, 22.282], [4.062, 9.425, 20.888], [8.714, 0.239, 18.683], [7.673, 1.866, 18.415], [0.558, 4.172, 20.889], [7.866, 8.794, 11.087], [3.778, 8.947, 12.386], [6.071, 8.24, 19.092], [7.259, 9.46, 13.69], [3.702, 4.079, 16.785], [9.296, 3.016, 19.029], [7.947, 1.151, 14.872], [6.486, 7.245, 14.342], [9.508, 3.213, 14.456], [9.012, 4.984, 12.265]]}, "structure_after_r2SCAN": {"cell_angstrom": [10.5, 10.5, 28.0], "elements": "O O O Si O Si O Si O O O Si Si O Si O Si O O Si O O O Si Si O O O Si Si O Si O Si O Si O Si O Si O O Si O Si O O O O Si O O O O O O O O O O Si O Si O Si O O O O O Si O O O O O Hf O Hf Hf Hf Hf O O O O Hf O O Hf O O Hf O O Hf O O Hf O O O Hf O O O O Hf O Hf Hf O O O Hf O Hf O Hf O Hf O O Hf O O O O O O O O O O Hf Hf O Hf O Hf O O Hf O O Nd O O O O Nd Nd O Nd", "tags": "0001011001011100000101101101110001101010100110110100101011000011010100011111211122112121222222122211211121212212221112121112222121121121221221121111111111", "positions_angstrom": [[5.747, 2.725, 7.637], [1.735, 3.892, 5.668], [0.318, 4.396, 7.815], [6.131, 3.239, 9.163], [6.294, 5.914, 7.497], [1.922, 2.919, 11.167], [1.521, 3.728, 9.858], [0.259, 4.372, 6.187], [9.318, 0.576, 5.407], [4.236, 5.146, 12.427], [5.131, 6.697, 5.401], [0.601, 7.944, 12.07], [0.608, 4.971, 9.285], [8.939, 0.563, 12.38], [8.843, 1.992, 6.067], [10.344, 5.91, 5.784], [7.461, 5.685, 8.599], [9.013, 8.357, 6.046], [1.593, 8.544, 7.771], [6.688, 7.979, 10.636], [6.5, 4.325, 5.446], [5.695, 8.921, 9.73], [1.76, 8.698, 12.962], [5.953, 2.95, 6.048], [1.656, 7.886, 9.281], [6.872, 5.232, 12.467], [3.918, 0.04, 8.633], [9.824, 5.286, 10.132], [2.944, 4.737, 13.296], [4.31, 8.978, 8.919], [9.634, 3.344, 5.577], [9.035, 6.769, 6.248], [1.346, 0.962, 8.439], [9.712, 1.608, 11.352], [3.377, 2.241, 11.029], [6.416, 5.857, 5.868], [0.664, 8.39, 10.481], [2.049, 9.017, 6.288], [5.901, 1.874, 10.018], [10.226, 0.905, 8.47], [7.145, 6.648, 9.865], [4.352, 7.884, 7.74], [3.193, 3.701, 6.396], [1.601, 6.294, 9.139], [5.612, 4.471, 11.84], [0.735, 9.336, 5.431], [3.128, 8.391, 9.925], [5.905, 7.675, 12.0], [9.304, 1.963, 7.636], [4.941, 1.798, 11.359], [8.743, 6.346, 7.821], [9.842, 10.011, 7.743], [3.027, 3.584, 14.488], [4.4, 3.028, 5.483], [0.476, 6.429, 12.389], [3.531, 5.275, 6.877], [5.393, 4.342, 10.188], [0.826, 1.799, 11.64], [7.236, 1.981, 5.732], [2.794, 10.474, 6.396], [9.833, 9.723, 6.143], [7.792, 6.409, 5.293], [8.486, 9.508, 12.442], [5.561, 2.919, 12.377], [3.943, 6.858, 6.504], [9.665, 0.835, 9.95], [7.516, 4.09, 8.916], [2.647, 6.04, 14.217], [2.828, 7.73, 5.69], [3.059, 2.506, 7.519], [2.815, 0.906, 7.748], [4.94, 0.366, 12.02], [2.976, 8.262, 18.874], [1.823, 4.035, 12.363], [1.553, 8.185, 16.332], [8.51, 2.951, 16.451], [1.29, 5.857, 22.097], [1.915, 5.622, 17.947], [0.793, 9.464, 14.717], [1.254, 7.449, 18.255], [3.041, 8.522, 20.992], [8.289, 5.858, 22.097], [4.032, 6.937, 16.719], [6.6, 3.042, 18.811], [8.29, 7.11, 20.513], [9.871, 8.738, 12.886], [10.039, 8.521, 20.995], [4.731, 8.331, 14.412], [8.288, 4.386, 20.709], [6.536, 3.27, 20.999], [1.288, 9.636, 20.709], [10.038, 4.71, 22.524], [8.291, 0.606, 22.103], [8.287, 1.859, 20.521], [8.599, 5.758, 14.575], [1.289, 0.605, 22.103], [6.544, 9.958, 22.524], [3.039, 4.708, 22.526], [1.338, 2.46, 14.964], [10.791, 0.842, 14.372], [8.292, 9.639, 20.706], [7.446, 0.615, 16.882], [9.467, 4.578, 15.819], [4.873, 9.387, 17.245], [6.534, 1.902, 22.475], [7.648, 7.604, 16.689], [3.038, 7.15, 22.464], [1.294, 3.494, 18.129], [6.539, 7.153, 22.466], [4.788, 5.858, 22.095], [3.618, 8.872, 15.903], [4.786, 4.384, 20.706], [10.037, 9.957, 22.527], [10.041, 1.9, 22.475], [2.931, 5.351, 16.064], [9.423, 5.535, 17.597], [8.439, 9.495, 17.428], [3.037, 1.898, 22.477], [8.033, 6.648, 18.398], [6.537, 4.712, 22.521], [4.947, 7.763, 18.362], [6.069, 5.871, 18.433], [9.538, 9.632, 15.785], [3.037, 3.267, 21.002], [1.289, 7.109, 20.511], [4.79, 7.11, 20.511], [3.042, 9.956, 22.522], [8.862, 2.905, 11.503], [10.042, 7.151, 22.469], [9.828, 8.075, 18.652], [3.155, 3.411, 18.893], [1.289, 1.858, 20.52], [2.572, 10.326, 15.021], [1.048, 4.318, 16.127], [10.037, 3.27, 21.0], [5.026, 4.11, 18.408], [4.786, 1.859, 20.519], [6.542, 8.522, 20.992], [1.427, 2.001, 16.861], [4.791, 0.605, 22.102], [4.794, 9.638, 20.708], [9.399, 0.337, 18.504], [8.361, 1.972, 18.284], [1.289, 4.385, 20.709], [7.999, 8.865, 11.049], [4.019, 8.936, 12.347], [6.814, 8.458, 18.9], [7.532, 9.405, 13.72], [4.471, 4.258, 16.58], [9.994, 3.148, 18.863], [8.524, 1.154, 14.826], [6.807, 7.238, 14.268], [10.083, 3.294, 14.301], [9.238, 4.921, 12.296]]}, "notes_on_the_results": {"known_limit": "Where our DFT code holds a lanthanide's 4f shell in the core, it uses pslibrary's PAW files with an added f projector. That projector was set by agreement with VASP, so a repeat in VASP isn't wholly independent. "}, "run_times": ["melt and quench of 2 cells with the learned potential PET-MAD, 64 runs (154 atoms): 2,499 to 5,071 s each on 4 vCPUs (AMD EPYC, Intel Xeon).", "r²SCAN relaxation in our DFT code, 127 runs (154 atoms): 107 to 627 s each on 16 vCPUs (AMD EPYC, Intel Xeon).", "HSE06 single point in our DFT code, 4 runs (154 atoms): 523 to 857 s each on 16 vCPUs (AMD EPYC, Intel Xeon)."]}